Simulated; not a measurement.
{"series": "CN*, on the clean faces of conductors", "what_changes": "the face", "about": "These values are gathered from the members' own records, and the series may have further members that aren't given here. A pair of members is compared in the methods that have both. The methods disagree on it if two put it in opposite orders, each by more than any stated margin, and it's otherwise too close to tell if one is within that margin. Signs are counted likewise. A percentage is null where the mean size is within the margin. Agreement between methods doesn't show that they're right.", "quantities": [{"quantity": "the energy of CH4(g) + NH3(g) → CN* + 3.5 H2(g), in eV", "methods_and_checks": ["Plane-wave PAW DFT. rev-vdW-DF2 made the structures and vibrations, from starts that learned potentials proposed, and r²SCAN+rVV10, optB88-vdW and RPBE are single points on those structures. optB88-vdW is close kin to rev-vdW-DF2, so their agreement shows little, and RPBE has no dispersion, so it binds large fragments too weakly. A star marks what is adsorbed. Each fragment is alone in its cell on a clean face, where a film that grows is crowded and rough. Energies are electronic, with no zero-point energy unless they say so. Against 9 binding energies of H, O and small molecules on Ru, Rh and Ir, derived from measurements, the mean absolute error was 0.33 eV (29% of the mean size) in rev-vdW-DF2, 0.49 (43%) in r²SCAN+rVV10, 0.33 (29%) in optB88-vdW and 0.29 (25%) in RPBE. In rev-vdW-DF2, all of them were too strong. RPBE's error is mostly that of NH₃ and two alkanes, which it binds too weakly or not at all. In rev-vdW-DF2, 7 differences between them of over 0.2 eV (0.61 on average) were 25% off, and 100% had the right sign. So rev-vdW-DF2 missed our pass mark (0.2 eV and 25%, with differences under 50% off and 85% right in sign). Trends between faces are barely tested. No measured case had a halogen, a precursor or a large ligand, or was on Mo or a compound."], "members": [{"member": "Al₃Sc(111)", "note": "It moves an atom of the slab by 0.82 Å, so it doesn't simply lie on the face as that was cut.", "rev-vdW-DF2": 1.83, "r²SCAN+rVV10": 2.09, "optB88-vdW": 1.64, "RPBE": 2.73}, {"member": "Al₃Ta(110)", "rev-vdW-DF2": 2.27, "r²SCAN+rVV10": 2.57, "optB88-vdW": 2.16, "RPBE": 2.85}, {"member": "Al₃Ti(110)", "rev-vdW-DF2": 1.99, "r²SCAN+rVV10": 2.39, "optB88-vdW": 1.86, "RPBE": 2.72}, {"member": "Co(0001)", "rev-vdW-DF2": 1.88, "r²SCAN+rVV10": 2.11, "optB88-vdW": 1.87, "RPBE": 2.63}, {"member": "CoAl(110)", "rev-vdW-DF2": 1.63, "r²SCAN+rVV10": 1.74, "optB88-vdW": 1.58, "RPBE": 2.22}, {"member": "CoSi(100)", "rev-vdW-DF2": 2.28, "r²SCAN+rVV10": 2.48, "optB88-vdW": 2.19, "RPBE": 2.73}, {"member": "CoSi₂(110)", "rev-vdW-DF2": 2.38, "r²SCAN+rVV10": 2.47, "optB88-vdW": 2.32, "RPBE": 2.98}, {"member": "CoSi₂(111)", "rev-vdW-DF2": 2.51, "r²SCAN+rVV10": 2.69, "optB88-vdW": 2.43, "RPBE": 3.03}, {"member": "CsCl-type RuSi(110)", "rev-vdW-DF2": 2.62, "r²SCAN+rVV10": 2.94, "optB88-vdW": 2.54, "RPBE": 3.1}, {"member": "Cu(111)", "rev-vdW-DF2": 2.72, "r²SCAN+rVV10": 2.87, "optB88-vdW": 2.61, "RPBE": 3.12}, {"member": "D0₂₃-ZrAl₃(110)", "rev-vdW-DF2": 1.96, "r²SCAN+rVV10": 2.24, "optB88-vdW": 1.79, "RPBE": 2.33}, {"member": "HfN(100)", "rev-vdW-DF2": 1.37, "r²SCAN+rVV10": 1.41, "optB88-vdW": 1.12, "RPBE": 1.75}, {"member": "HfSi(210)", "rev-vdW-DF2": 1.8, "r²SCAN+rVV10": 2.16, "optB88-vdW": 1.75, "RPBE": 2.55}, {"member": "Ir(100)", "rev-vdW-DF2": 1.57, "r²SCAN+rVV10": 1.71, "optB88-vdW": 1.59, "RPBE": 2.25}, {"member": "Ir(111)", "rev-vdW-DF2": 2.4, "r²SCAN+rVV10": 2.53, "optB88-vdW": 2.34, "RPBE": 2.92}, {"member": "Ir(211)", "rev-vdW-DF2": 1.57, "r²SCAN+rVV10": 1.7, "optB88-vdW": 1.66, "RPBE": 2.32}, {"member": "IrAl(110)", "rev-vdW-DF2": 2.17, "r²SCAN+rVV10": 2.39, "optB88-vdW": 2.06, "RPBE": 2.63}, {"member": "IrSi(011)", "rev-vdW-DF2": 2.37, "r²SCAN+rVV10": 2.66, "optB88-vdW": 2.27, "RPBE": 2.85}, {"member": "MnP-type RhSi(011)", "rev-vdW-DF2": 2.5, "r²SCAN+rVV10": 2.78, "optB88-vdW": 2.31, "RPBE": 2.7}, {"member": "Mo(110)", "rev-vdW-DF2": 0.44, "r²SCAN+rVV10": 0.56, "optB88-vdW": 0.43, "RPBE": 1.12}, {"member": "Mo(111)", "rev-vdW-DF2": 0.59, "r²SCAN+rVV10": 0.77, "optB88-vdW": 0.66, "RPBE": 1.39}, {"member": "Mo(321)", "rev-vdW-DF2": 0.36, "r²SCAN+rVV10": 0.47, "optB88-vdW": 0.37, "RPBE": 1.09}, {"member": "Mo₃Si(110)", "rev-vdW-DF2": 2.5, "r²SCAN+rVV10": 2.87, "optB88-vdW": 2.47, "RPBE": 3.09}, {"member": "Mo₅Si₃(110)", "rev-vdW-DF2": 1.91, "r²SCAN+rVV10": 2.22, "optB88-vdW": 1.79, "RPBE": 2.4}, {"member": "NbSi₂(10-12)", "rev-vdW-DF2": 1.82, "r²SCAN+rVV10": 2.22, "optB88-vdW": 1.79, "RPBE": 2.49}, {"member": "Ni(111)", "rev-vdW-DF2": 2.12, "r²SCAN+rVV10": 2.21, "optB88-vdW": 2.1, "RPBE": 2.84}, {"member": "NiAl(100)", "rev-vdW-DF2": 1.48, "r²SCAN+rVV10": 1.74, "optB88-vdW": 1.31, "RPBE": 2.19}, {"member": "NiAl(110)", "rev-vdW-DF2": 2.27, "r²SCAN+rVV10": 2.38, "optB88-vdW": 2.18, "RPBE": 2.97}, {"member": "NiSi(010)", "rev-vdW-DF2": 2.06, "r²SCAN+rVV10": 2.22, "optB88-vdW": 1.97, "RPBE": 2.62}, {"member": "NiSi(111)", "rev-vdW-DF2": 2.06, "r²SCAN+rVV10": 2.24, "optB88-vdW": 2.02, "RPBE": 2.8}, {"member": "NiSi₂(111)", "rev-vdW-DF2": 2.59, "r²SCAN+rVV10": 2.86, "optB88-vdW": 2.41, "RPBE": 2.82}, {"member": "Ni₂Al₃(10-11)", "rev-vdW-DF2": 1.66, "r²SCAN+rVV10": 1.93, "optB88-vdW": 1.46, "RPBE": 2.33}, {"member": "Pt(111)", "rev-vdW-DF2": 2.64, "r²SCAN+rVV10": 2.73, "optB88-vdW": 2.63, "RPBE": 3.27}, {"member": "PtSi(011)", "rev-vdW-DF2": 2.29, "r²SCAN+rVV10": 2.5, "optB88-vdW": 2.14, "RPBE": 2.49}, {"member": "Rh(100)", "rev-vdW-DF2": 1.44, "r²SCAN+rVV10": 1.53, "optB88-vdW": 1.44, "RPBE": 2.12}, {"member": "Rh(111)", "rev-vdW-DF2": 2.22, "r²SCAN+rVV10": 2.32, "optB88-vdW": 2.19, "RPBE": 2.83}, {"member": "Rh(211)", "rev-vdW-DF2": 1.18, "r²SCAN+rVV10": 1.29, "optB88-vdW": 1.23, "RPBE": 1.94}, {"member": "RhAl(110)", "rev-vdW-DF2": 2.22, "r²SCAN+rVV10": 2.41, "optB88-vdW": 2.15, "RPBE": 2.75}, {"member": "Ru(0001)", "rev-vdW-DF2": 1.68, "r²SCAN+rVV10": 1.82, "optB88-vdW": 1.68, "RPBE": 2.3}, {"member": "Ru(10-11)", "rev-vdW-DF2": 1.1, "r²SCAN+rVV10": 1.23, "optB88-vdW": 1.13, "RPBE": 1.79}, {"member": "Ru(10-15)", "rev-vdW-DF2": 0.75, "r²SCAN+rVV10": 0.92, "optB88-vdW": 0.8, "RPBE": 1.51}, {"member": "RuAl(100)", "rev-vdW-DF2": 2.04, "r²SCAN+rVV10": 2.45, "optB88-vdW": 1.82, "RPBE": 2.21}, {"member": "RuAl(110)", "rev-vdW-DF2": 1.73, "r²SCAN+rVV10": 1.86, "optB88-vdW": 1.71, "RPBE": 2.37}, {"member": "ScSi(010)", "rev-vdW-DF2": 1.22, "r²SCAN+rVV10": 1.44, "optB88-vdW": 1.0, "RPBE": 1.57}, {"member": "TaSi₂(10-12)", "note": "It moves an atom of the slab by 1.36 Å, so it doesn't simply lie on the face as that was cut.", "rev-vdW-DF2": 1.88, "r²SCAN+rVV10": 2.18, "optB88-vdW": 1.76, "RPBE": 2.59}, {"member": "TiN(100)", "rev-vdW-DF2": 2.32, "r²SCAN+rVV10": 2.45, "optB88-vdW": 2.1, "RPBE": 2.74}, {"member": "TiSi(210)", "rev-vdW-DF2": 1.91, "r²SCAN+rVV10": 2.29, "optB88-vdW": 1.88, "RPBE": 2.68}, {"member": "Ti₅Si₃(0001)", "note": "It has no spin in r²SCAN+rVV10, which would make the slab a stronger magnet. Its energy includes rev-vdW-DF2's change with spin less the clean slab's, of 0.00 eV. It had the program's warning on its electronic state: unconfirmed state.", "rev-vdW-DF2": 0.24, "r²SCAN+rVV10": 0.47, "optB88-vdW": 0.23, "RPBE": 1.11}, {"member": "W(110)", "rev-vdW-DF2": 0.27, "r²SCAN+rVV10": 0.26, "optB88-vdW": 0.31, "RPBE": 0.93}, {"member": "ZrSi₂(021)", "rev-vdW-DF2": 1.86, "r²SCAN+rVV10": 2.13, "optB88-vdW": 1.74, "RPBE": 2.35}, {"member": "hexagonal MoSi₂(10-11)", "note": "It moves an atom of the slab by 0.99 Å, so it doesn't simply lie on the face as that was cut.", "rev-vdW-DF2": 1.9, "r²SCAN+rVV10": 2.13, "optB88-vdW": 1.79, "RPBE": 2.49}, {"member": "tetragonal MoSi₂(110)", "rev-vdW-DF2": 2.15, "r²SCAN+rVV10": 2.46, "optB88-vdW": 2.15, "RPBE": 2.81}, {"member": "tetragonal MoSi₂(112)", "rev-vdW-DF2": 2.31, "r²SCAN+rVV10": 2.59, "optB88-vdW": 2.14, "RPBE": 2.51}, {"member": "tetragonal WSi₂(112)", "rev-vdW-DF2": 2.28, "r²SCAN+rVV10": 2.54, "optB88-vdW": 2.11, "RPBE": 2.48}, {"member": "β-Mo₂N(001)", "rev-vdW-DF2": 1.07, "r²SCAN+rVV10": 1.3, "optB88-vdW": 1.07, "RPBE": 1.82}, {"member": "γ-TiAl(110)", "rev-vdW-DF2": 1.34, "r²SCAN+rVV10": 1.69, "optB88-vdW": 1.2, "RPBE": 2.17}, {"member": "δ-Ni₂Si(100)", "rev-vdW-DF2": 1.95, "r²SCAN+rVV10": 2.12, "optB88-vdW": 1.88, "RPBE": 2.44}, {"member": "ε-TaN(10-11)", "rev-vdW-DF2": 0.84, "r²SCAN+rVV10": 1.01, "optB88-vdW": 0.74, "RPBE": 1.5}, {"member": "η₂-CuAl(001)", "rev-vdW-DF2": 1.9, "r²SCAN+rVV10": 2.21, "optB88-vdW": 1.67, "RPBE": 2.33}, {"member": "θ-CuAl₂(001)", "note": "It moves an atom of the slab by 0.77 Å, so it doesn't simply lie on the face as that was cut.", "rev-vdW-DF2": 2.12, "r²SCAN+rVV10": 2.22, "optB88-vdW": 1.91, "RPBE": 2.54}, {"member": "θ-CuAl₂(101)", "rev-vdW-DF2": 2.38, "r²SCAN+rVV10": 2.56, "optB88-vdW": 2.24, "RPBE": 2.8}], "agreement": {"margin": 0.05, "all methods but RPBE": {"on_each_member's_sign": {"agree": 61, "disagree": 0}, "on_each_pair's_order": {"agree": 1553, "disagree": 70, "too_close_to_tell": 207}}, "all methods": {"on_each_member's_sign": {"agree": 61, "disagree": 0}, "on_each_pair's_order": {"agree": 1424, "disagree": 189, "too_close_to_tell": 217}}, "r²SCAN+rVV10 against rev-vdW-DF2": {"on_each_member's_sign": {"agree": 61, "disagree": 0}, "on_each_pair's_order": {"agree": 1620, "disagree": 27, "too_close_to_tell": 183}, "mean_difference": 0.21, "mean_absolute_difference_as_percent_of_the_mean_size": 11.6, "mean_absolute_difference_in_changes_between_members_as_percent_of_their_mean_size": 16.4}, "optB88-vdW against rev-vdW-DF2": {"on_each_member's_sign": {"agree": 61, "disagree": 0}, "on_each_pair's_order": {"agree": 1641, "disagree": 18, "too_close_to_tell": 171}, "mean_difference": -0.0823, "mean_absolute_difference_as_percent_of_the_mean_size": 5.2, "mean_absolute_difference_in_changes_between_members_as_percent_of_their_mean_size": 14.3}, "RPBE against rev-vdW-DF2": {"on_each_member's_sign": {"agree": 61, "disagree": 0}, "on_each_pair's_order": {"agree": 1504, "disagree": 119, "too_close_to_tell": 207}, "mean_difference": 0.575, "mean_absolute_difference_as_percent_of_the_mean_size": 31.6, "mean_absolute_difference_in_changes_between_members_as_percent_of_their_mean_size": 29.9}}}]}